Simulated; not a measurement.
{"material": "NaTaO₃/PbSnO₃ on GdScO₃(001)", "family": "junctions of perovskite oxides", "design": {"substrate": "GdScO3", "face": "001", "first": "NaTaO3", "second": "PbSnO3"}, "junction": "NaTaO₃/PbSnO₃ on GdScO₃(001)", "structure": "perovskite", "substrate": "GdScO₃", "face": "(001)", "method": {"program": "dft", "version": "0.2.0 for most permittivities and relaxations of superlattices", "settings": "PAW at 520 eV. Each layer is relaxed in r²SCAN as a strained bulk crystal. Its band edges are those of a dielectric-dependent hybrid, which is PBE0 with its share of exact exchange set once to the inverse of the layer's electronic permittivity in r²SCAN. r²SCAN adds the shifts from a finer k-mesh and from spin–orbit coupling. The potentials at the atoms of an r²SCAN superlattice line up the two layers, whose middles are held while the interfaces relax, and the barriers are the mean of its two interfaces'."}, "check_against_measurements": {"summary": "The barrier for holes was compared with five measured junctions (Schafranek et al., 2011; Treske et al., 2015; Baniecki et al., 2017; Kim et al., 2019; Hoffmann et al., 2026), which are too few for a verdict. Two of the five are photoemission values that their authors think 0.3 and 0.4 eV too small, and two more junctions were left out since laboratories disagree. Its mean error was 0.58 eV in a value, more than the measured values' mean size of 0.34 eV, and 0.43 eV in a change between two junctions, which beats predicting no change (0.73 eV) only through one of the five. Two barriers calculated as 1.1 eV were measured as 0.16 and 0.30 eV, and one calculated as −0.54 eV as 0.15 eV. HSE06, which hadn't been chosen beforehand, did better on the same five, with 0.37 eV in a value and 0.16 eV in a change. The barrier for electrons did worse than predicting no change, with a mean error of 1.2 eV on six junctions, whose values were derived from valence offsets and gaps, or from tunnelling fits that their authors call underestimates (Kim et al., 2017 and 2019; Cho et al., 2021). Alloys and the gaps are unchecked.", "properties": {"barrier for holes": {"bar": "missed, with too few cases, an error in a change of 0.43 eV, against a bar of 0.35 and 0.73 for predicting no change, and an error in a value of 0.58 eV, against a bar of 0.17", "least_change_taken_as_resolved": "0.75 eV"}}, "failed": {"barrier for electrons": "an error in a change of 0.83 eV, against a bar of 0.13 and 0.27 for predicting no change"}}, "warnings": "An alloy is one small ordered cell, the interfaces are undoped, and the atoms don't vibrate. Whether a layer could be grown, or would relax its strain, separate or take another structure, is untested. Each bulk layer keeps a centre of inversion, so a ferroelectric is calculated unpolarised. The superlattice's free planes can polarise. In five junctions with a titanate, barring their moves in the plane changed the r²SCAN line-up by up to 0.05 eV. Relaxed in the DFT code's r²SCAN, eleven alloys' lattice constants lay from 0.1% below to 0.8% above the interpolated ones, so an alloy's strains can be out by that much. Two B cations in equal amounts are in rock-salt order, whose gap may be far from a random alloy's. The layers share an AO plane at one interface and a BO₂ plane at the other, and the barriers are the mean of the two. Those planes leave no charge even where the cations' valences differ, so any electron gas is left out.", "definitions": "The barrier for electrons is the second layer's conduction edge less the first's, and that for holes is the first's valence edge less the second's. Of the four methods, the last is the result, and the only one that the check against measurements speaks of. The substrate only sets the lattice in the plane. Strain is positive under tension, against a lattice that in an alloy is interpolated linearly between calculated ones.", "barriers_from_the_first_layer_into_the_second_eV": {"r²SCAN": {"electrons": -0.118, "holes": -0.368}, "HSE06": {"electrons": -0.252, "holes": -0.533}, "dielectric-dependent hybrid": {"electrons": -0.375, "holes": -0.663}, "that hybrid with spin–orbit coupling": {"electrons": -0.281, "holes": -0.661}}, "calculated_alignment": "straddling (type I)", "layers": [{"material": "NaTaO₃", "is_an_ordered_model_of_an_alloy": false, "strains_along_the_cell_vectors_in_the_plane_percent": [2.02, 2.02], "principal_strains_in_the_plane_percent": [2.02, 2.02], "strain_along_the_growth_percent": -0.45, "mean_bonds_A": {"Ta–O": 1.991}, "mean_B_O_B_angles_degrees": {"in the plane": 163.4, "across the plane": 157.0}, "electronic_permittivity_r2scan": 4.76, "share_of_exact_exchange": 0.21, "orbitals_of_the_edges_r2scan": {"valence": {"O 2p": 0.999}, "conduction": {"O 2p": 0.023, "Ta 5d": 0.973}}, "gap_eV": {"r²SCAN": 2.913, "HSE06": 3.877, "dielectric-dependent hybrid": 4.274, "that hybrid with spin–orbit coupling": 4.162}, "structure_before_relaxing_A": {"symbols": ["O", "O", "O", "O", "O", "O", "O", "O", "O", "O", "O", "O", "Ta", "Ta", "Ta", "Ta", "Na", "Na", "Na", "Na"], "cell": [[5.601, 0.0, 0.0], [0.0, 5.601, 0.0], [0.0, 0.0, 7.672299]], "positions": [[1.260225, 1.540275, -0.191784], [4.060725, 1.260225, 0.191784], [1.540275, 4.340775, -0.191784], [4.340775, 4.060725, 0.191784], [0.280085, 0.0, 1.918075], [2.520415, 2.8005, 1.918075], [1.260225, 1.540275, 4.027933], [4.060725, 1.260225, 3.644366], [1.540275, 4.340775, 4.027933], [4.340775, 4.060725, 3.644366], [-0.280085, 0.0, 5.754224], [3.080585, 2.8005, 5.754224], [0.0, 0.0, 0.0], [2.8005, 2.8005, 0.0], [0.0, 0.0, 3.83615], [2.8005, 2.8005, 3.83615], [2.8005, 0.0, 1.918075], [0.0, 2.8005, 1.918075], [2.8005, 0.0, 5.754224], [0.0, 2.8005, 5.754224]]}, "structure_after_relaxing_A": {"symbols": ["O", "O", "O", "O", "O", "O", "O", "O", "O", "O", "O", "O", "Ta", "Ta", "Ta", "Ta", "Na", "Na", "Na", "Na"], "cell": [[5.601, 0.0, 0.0], [0.0, 5.601, 0.0], [0.0, 0.0, 7.729852]], "positions": [[1.336315, 1.463524, 7.455455], [4.136815, 1.336976, 0.274397], [1.464185, 4.264024, 7.455455], [4.264685, 4.137476, 0.274397], [0.392176, 0.026756, 1.932463], [2.408324, 2.827256, 1.932463], [1.336315, 1.463524, 4.139323], [4.136815, 1.336976, 3.590529], [1.464185, 4.264024, 4.139323], [4.264685, 4.137476, 3.590529], [5.208824, -0.026756, 5.797389], [3.192676, 2.773744, 5.797389], [0.0, 0.0, 0.0], [2.8005, 2.8005, 0.0], [0.0, 0.0, 3.864926], [2.8005, 2.8005, 3.864926], [2.840481, -0.05126, 1.932463], [-0.039981, 2.74924, 1.932463], [2.760519, 0.05126, 5.797389], [0.039981, 2.85176, 5.797389]]}}, {"material": "PbSnO₃", "is_an_ordered_model_of_an_alloy": false, "strains_along_the_cell_vectors_in_the_plane_percent": [-2.74, -2.74], "principal_strains_in_the_plane_percent": [-2.74, -2.74], "strain_along_the_growth_percent": 3.21, "mean_bonds_A": {"Sn–O": 2.054}, "mean_B_O_B_angles_degrees": {"in the plane": 155.8, "across the plane": 169.5}, "electronic_permittivity_r2scan": 5.58, "share_of_exact_exchange": 0.179, "orbitals_of_the_edges_r2scan": {"valence": {"O 2p": 0.744, "Pb 6s": 0.234, "Pb 6p": 0.011}, "conduction": {"O 2s": 0.137, "O 2p": 0.238, "Sn 5s": 0.583, "Pb 6s": 0.04}}, "gap_eV": {"r²SCAN": 2.428, "HSE06": 3.092, "dielectric-dependent hybrid": 3.237, "that hybrid with spin–orbit coupling": 3.22}, "structure_before_relaxing_A": {"symbols": ["O", "O", "O", "O", "O", "O", "O", "O", "O", "O", "O", "O", "Sn", "Sn", "Sn", "Sn", "Pb", "Pb", "Pb", "Pb"], "cell": [[5.601, 0.0, 0.0], [0.0, 5.601, 0.0], [0.0, 0.0, 8.281074]], "positions": [[1.260225, 1.540275, -0.207038], [4.060725, 1.260225, 0.207038], [1.540275, 4.340775, -0.207038], [4.340775, 4.060725, 0.207038], [0.280034, 0.0, 2.070269], [2.520466, 2.8005, 2.070269], [1.540275, 1.260225, 4.347575], [4.340775, 1.540275, 3.933499], [1.260225, 4.060725, 4.347575], [4.060725, 4.340775, 3.933499], [-0.280034, 0.0, 6.210806], [3.080534, 2.8005, 6.210806], [0.0, 0.0, 0.0], [2.8005, 2.8005, 0.0], [0.0, 0.0, 4.140537], [2.8005, 2.8005, 4.140537], [2.8005, 0.0, 2.070269], [0.0, 2.8005, 2.070269], [2.8005, 0.0, 6.210806], [0.0, 2.8005, 6.210806]]}, "structure_after_relaxing_A": {"symbols": ["O", "O", "O", "O", "O", "O", "O", "O", "O", "O", "O", "O", "Sn", "Sn", "Sn", "Sn", "Pb", "Pb", "Pb", "Pb"], "cell": [[5.601, 0.0, 0.0], [0.0, 5.601, 0.0], [0.0, -0.064271, 8.405612]], "positions": [[1.105757, 1.629184, 8.32175], [3.906257, 1.107045, 0.083861], [1.694743, 4.429684, 8.32175], [4.495243, 3.907545, 0.083861], [0.193651, -0.016068, 2.101403], [2.606849, 2.784432, 2.101403], [1.694743, 1.07491, 4.286667], [4.495243, 1.661319, 4.118944], [1.105757, 3.87541, 4.286667], [3.906257, 4.461819, 4.118944], [5.407349, -0.048203, 6.304209], [2.994151, 2.752297, 6.304209], [-0.0, 0.0, 0.0], [2.8005, 2.8005, 0.0], [0.0, -0.032135, 4.202806], [2.8005, 2.768365, 4.202806], [2.74129, -0.016068, 2.101403], [0.05921, 2.784432, 2.101403], [2.85971, -0.048203, 6.304209], [-0.05921, 2.752297, 6.304209]]}}], "superlattice": {"thicknesses_A": {"NaTaO₃": 21.3, "PbSnO₃": 27.3}, "atoms_held": [1, 3, 6, 8, 11, 14, 17, 20, 23, 26, 29, 31, 34, 36, 39, 42, 45, 48, 51, 53, 56, 59, 63, 66, 70, 73, 76, 79, 82, 85, 89, 92, 95, 98, 102, 105, 108, 111, 115, 118], "structure_before_relaxing_A": {"symbols": ["O", "O", "O", "O", "O", "O", "O", "O", "O", "O", "O", "O", "O", "O", "O", "O", "O", "O", "O", "O", "O", "O", "O", "O", "O", "O", "O", "O", "O", "O", "O", "O", "O", "Ta", "Ta", "Ta", "Ta", "Ta", "Ta", "Ta", "Ta", "Ta", "Ta", "Ta", "Na", "Na", "Na", "Na", "Na", "Na", "Na", "Na", "Na", "Na", "Na", "O", "O", "O", "O", "O", "O", "O", "O", "O", "O", "O", "O", "O", "O", "O", "O", "O", "O", "O", "O", "O", "O", "O", "O", "O", "O", "O", "O", "O", "O", "O", "O", "O", "O", "O", "O", "O", "O", "O", "Sn", "Sn", "Sn", "Sn", "Sn", "Sn", "Sn", "Sn", "Sn", "Sn", "Sn", "Sn", "Sn", "Pb", "Pb", "Pb", "Pb", "Pb", "Pb", "Pb", "Pb", "Pb", "Pb", "Pb", "Pb", "Pb"], "cell": [[5.601, 0.0, 0.0], [0.0, 5.601, 0.0], [0.0, -0.208881, 48.575332]], "positions": [[1.336315, 1.254643, 48.300935], [1.336315, 1.463524, 7.455455], [1.336315, 1.463524, 15.185307], [4.136815, 1.336976, 8.004249], [4.136815, 1.336976, 15.734101], [1.464185, 4.055143, 48.300935], [1.464185, 4.264024, 7.455455], [1.464185, 4.264024, 15.185307], [4.264685, 4.137476, 8.004249], [4.264685, 4.137476, 15.734101], [0.392176, 0.026756, 1.932463], [0.392176, 0.026756, 9.662315], [0.392176, 0.026756, 17.392167], [2.408324, 2.827256, 1.932463], [2.408324, 2.827256, 9.662315], [2.408324, 2.827256, 17.392167], [1.336315, 1.463524, 4.139323], [1.336315, 1.463524, 11.869175], [1.336315, 1.463524, 19.599027], [4.136815, 1.336976, 3.590529], [4.136815, 1.336976, 11.320381], [4.136815, 1.336976, 19.050233], [1.464185, 4.264024, 4.139323], [1.464185, 4.264024, 11.869175], [1.464185, 4.264024, 19.599027], [4.264685, 4.137476, 3.590529], [4.264685, 4.137476, 11.320381], [4.264685, 4.137476, 19.050233], [5.208824, 5.574244, 5.797389], [5.208824, -0.026756, 13.527241], [3.192676, 2.773744, 5.797389], [3.192676, 2.773744, 13.527241], [3.192676, 2.773744, 21.257093], [0.0, -0.0, -0.0], [0.0, -0.0, 7.729852], [0.0, -0.0, 15.459704], [2.8005, 2.8005, 7.729852], [2.8005, 2.8005, 15.459704], [0.0, -0.0, 3.864926], [0.0, -0.0, 11.594778], [0.0, -0.0, 19.32463], [2.8005, 2.8005, 3.864926], [2.8005, 2.8005, 11.594778], [2.8005, 2.8005, 19.32463], [2.840481, 5.54974, 1.932463], [2.840481, 5.54974, 9.662315], [2.840481, -0.05126, 17.392167], [5.561019, 2.74924, 1.932463], [5.561019, 2.74924, 9.662315], [5.561019, 2.74924, 17.392167], [2.760519, 0.05126, 5.797389], [2.760519, 0.05126, 13.527241], [0.039981, 2.85176, 5.797389], [0.039981, 2.85176, 13.527241], [0.039981, 2.85176, 21.257093], [1.105757, 1.677387, 23.274634], [1.105757, 1.613116, 31.680246], [1.105757, 1.548845, 40.085858], [3.906257, 1.090977, 23.442357], [3.906257, 1.026706, 31.847969], [3.906257, 0.962435, 40.253581], [3.906257, 1.107045, 0.083861], [1.694743, 4.477887, 23.274634], [1.694743, 4.413616, 31.680246], [1.694743, 4.349345, 40.085858], [4.495243, 3.891477, 23.442357], [4.495243, 3.827206, 31.847969], [4.495243, 3.762935, 40.253581], [4.495243, 3.907545, 0.083861], [0.193651, -0.032136, 25.459899], [0.193651, -0.096407, 33.865511], [0.193651, -0.160678, 42.271123], [2.606849, 2.768364, 25.459899], [2.606849, 2.704093, 33.865511], [2.606849, 2.639822, 42.271123], [1.694743, 1.058842, 27.645163], [1.694743, 0.994571, 36.050775], [1.694743, 0.9303, 44.456387], [4.495243, 1.645251, 27.47744], [4.495243, 1.58098, 35.883052], [4.495243, 1.516709, 44.288664], [1.105757, 3.859342, 27.645163], [1.105757, 3.795071, 36.050775], [1.105757, 3.7308, 44.456387], [3.906257, 4.445751, 27.47744], [3.906257, 4.38148, 35.883052], [3.906257, 4.317209, 44.288664], [5.407349, 0.0, 21.257093], [5.407349, -0.064271, 29.662705], [5.407349, -0.128542, 38.068317], [5.407349, -0.192813, 46.473929], [2.994151, 2.736229, 29.662705], [2.994151, 2.671958, 38.068317], [2.994151, 2.607687, 46.473929], [-0.0, -0.016068, 23.358496], [-0.0, -0.080339, 31.764108], [-0.0, -0.14461, 40.16972], [2.8005, 2.784432, 23.358496], [2.8005, 2.720161, 31.764108], [2.8005, 2.65589, 40.16972], [2.8005, 2.8005, 0.0], [-0.0, -0.048203, 27.561302], [-0.0, -0.112474, 35.966914], [-0.0, -0.176745, 44.372526], [2.8005, 2.752297, 27.561302], [2.8005, 2.688026, 35.966914], [2.8005, 2.623755, 44.372526], [2.74129, -0.032136, 25.459899], [2.74129, -0.096407, 33.865511], [2.74129, -0.160678, 42.271123], [0.05921, 2.768364, 25.459899], [0.05921, 2.704093, 33.865511], [0.05921, 2.639822, 42.271123], [2.85971, 0.0, 21.257093], [2.85971, -0.064271, 29.662705], [2.85971, -0.128542, 38.068317], [2.85971, -0.192813, 46.473929], [5.54179, 2.736229, 29.662705], [5.54179, 2.671958, 38.068317], [5.54179, 2.607687, 46.473929]]}, "structure_after_relaxing_A": {"symbols": ["O", "O", "O", "O", "O", "O", "O", "O", "O", "O", "O", "O", "O", "O", "O", "O", "O", "O", "O", "O", "O", "O", "O", "O", "O", "O", "O", "O", "O", "O", "O", "O", "O", "Ta", "Ta", "Ta", "Ta", "Ta", "Ta", "Ta", "Ta", "Ta", "Ta", "Ta", "Na", "Na", "Na", "Na", "Na", "Na", "Na", "Na", "Na", "Na", "Na", "O", "O", "O", "O", "O", "O", "O", "O", "O", "O", "O", "O", "O", "O", "O", "O", "O", "O", "O", "O", "O", "O", "O", "O", "O", "O", "O", "O", "O", "O", "O", "O", "O", "O", "O", "O", "O", "O", "O", "Sn", "Sn", "Sn", "Sn", "Sn", "Sn", "Sn", "Sn", "Sn", "Sn", "Sn", "Sn", "Sn", "Pb", "Pb", "Pb", "Pb", "Pb", "Pb", "Pb", "Pb", "Pb", "Pb", "Pb", "Pb", "Pb"], "cell": [[5.601, 0.0, 0.0], [0.0, 5.601, 0.0], [0.0, -0.208881, 48.575332]], "positions": [[1.181307, 1.337386, 48.317026], [1.336315, 1.463524, 7.455455], [1.497583, 1.277088, 15.196986], [4.136815, 1.336976, 8.004249], [4.311471, 1.492498, 15.725556], [1.550597, 4.188092, 48.283154], [1.464185, 4.264024, 7.455455], [1.296114, 4.07957, 15.199418], [4.264685, 4.137476, 8.004249], [4.081847, 4.293238, 15.72584], [0.328894, 0.044465, 1.910408], [0.392176, 0.026756, 9.662315], [0.344693, -0.092289, 17.390789], [2.436871, 2.90045, 1.955334], [2.408324, 2.827256, 9.662315], [2.439832, 2.699376, 17.386659], [1.282374, 1.516115, 4.110786], [1.336315, 1.463524, 11.869175], [1.45934, 1.282884, 19.517529], [4.084695, 1.291283, 3.594552], [4.136815, 1.336976, 11.320381], [4.258296, 1.452918, 19.111815], [1.508468, 4.330084, 4.129298], [1.464185, 4.264024, 11.869175], [1.249162, 4.047616, 19.524545], [4.326363, 4.093413, 3.617892], [4.264685, 4.137476, 11.320381], [4.060937, 4.280883, 19.06192], [5.208447, 5.5938, 5.79747], [5.208824, -0.026756, 13.527241], [3.176787, 2.781434, 5.797165], [3.192676, 2.773744, 13.527241], [3.077313, 2.771715, 21.272927], [0.007858, -0.012903, 0.004383], [0.0, 0.0, 7.729852], [-0.00012, 0.089428, 15.457222], [2.8005, 2.8005, 7.729852], [2.793182, 2.890467, 15.458442], [0.007461, -0.077439, 3.881176], [0.0, 0.0, 11.594778], [-0.023357, 0.058256, 19.323066], [2.799658, 2.720666, 3.843125], [2.8005, 2.8005, 11.594778], [2.761839, 2.877879, 19.328667], [2.819988, 5.448424, 1.953017], [2.840481, 5.54974, 9.662315], [2.81161, 0.179433, 17.370753], [5.595564, 2.675438, 1.949742], [5.561019, 2.74924, 9.662315], [5.563211, 2.966095, 17.393711], [2.772863, 0.011347, 5.808926], [2.760519, 0.05126, 13.527241], [0.025727, 2.805298, 5.802806], [0.039981, 2.85176, 13.527241], [-0.03974, 2.904571, 21.392654], [1.1331, 1.649145, 23.089625], [1.105757, 1.613116, 31.680246], [1.106875, 1.5496, 40.104752], [3.881597, 1.078815, 23.450125], [3.906257, 1.026706, 31.847969], [3.911698, 0.9664, 40.265748], [4.015288, 1.143562, 0.131047], [1.683488, 4.478681, 23.294403], [1.694743, 4.413616, 31.680246], [1.696232, 4.349621, 40.068287], [4.468124, 3.914717, 23.541699], [4.495243, 3.827206, 31.847969], [4.496853, 3.763054, 40.247519], [4.442406, 3.999069, 0.099239], [0.203669, 0.097762, 25.453491], [0.193651, -0.096407, 33.865511], [0.197638, -0.233841, 42.27671], [2.588448, 2.639836, 25.455783], [2.606849, 2.704093, 33.865511], [2.605053, 2.712938, 42.27315], [1.69369, 1.059368, 27.702526], [1.694743, 0.994571, 36.050775], [1.687509, 0.934623, 44.461507], [4.496355, 1.64811, 27.497736], [4.495243, 1.58098, 35.883052], [4.493826, 1.515953, 44.246231], [1.104537, 3.859751, 27.595815], [1.105757, 3.795071, 36.050775], [1.116067, 3.742527, 44.50615], [3.921065, 4.432413, 27.443088], [3.906257, 4.38148, 35.883052], [3.900459, 4.320978, 44.290309], [5.343188, -0.096657, 21.275799], [5.417577, -0.136136, 29.660767], [5.407349, -0.128542, 38.068317], [5.379805, -0.187205, 46.486117], [2.990201, 2.805287, 29.65989], [2.994151, 2.671958, 38.068317], [3.041492, 2.542029, 46.462004], [-0.015952, -0.010158, 23.355599], [0.0, -0.080339, 31.764108], [0.002522, -0.142997, 40.172379], [2.801156, 2.796206, 23.355611], [2.8005, 2.720161, 31.764108], [2.801171, 2.655043, 40.170185], [2.790782, 2.786446, -0.026], [0.003598, -0.043534, 27.556752], [0.0, -0.112474, 35.966914], [-0.009947, -0.173142, 44.382134], [2.796645, 2.74947, 27.556742], [2.8005, 2.688026, 35.966914], [2.805896, 2.623416, 44.372547], [2.74805, 0.003872, 25.457523], [2.74129, -0.096407, 33.865511], [2.74251, -0.191962, 42.277969], [0.043864, 2.733485, 25.458867], [0.05921, 2.704093, 33.865511], [0.055313, 2.674784, 42.263233], [2.783446, 0.100093, 21.438924], [2.860673, -0.095578, 29.669488], [2.85971, -0.128542, 38.068317], [2.830448, -0.157225, 46.461089], [5.545577, 2.772032, 29.651193], [5.54179, 2.671958, 38.068317], [5.563319, 2.623691, 46.477469]]}}, "run_times": ["r²SCAN relaxation of a strained layer in the DFT code, 4 runs (20 atoms): 27 to 118 s each on 16 vCPUs (AMD EPYC, Intel Xeon).", "r²SCAN bands and permittivity of a strained layer in the DFT code, 2 runs (20 atoms): 147 to 301 s each on 16 vCPUs (Intel Xeon).", "r²SCAN, HSE06, dielectric-dependent hybrid and spin–orbit levels of a strained layer in the DFT code, 2 runs (20 atoms): 150 to 227 s each on 16 vCPUs (AMD EPYC, Intel Xeon).", "r²SCAN relaxation of the superlattice (120 atoms): 677 s on 16 vCPUs (Intel Xeon)."]}